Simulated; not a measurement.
{"formula": "YAgMo2O8", "space_group": "P-1", "property": "elastic stiffness", "method": {"name": "r²SCAN, from the stresses under strains of about 1% with the atoms relaxed, at 0 K", "program": "dft", "known_error": "In our tests of r²SCAN on semiconductors and insulators without moments, the bulk modulus was typically 6% from the measured one (167 crystals), and the shear modulus 4%, mostly too high (57)."}, "notes": ["The constants are the independent ones, in Voigt's notation, with x along a and y in the plane of a and b.", "The first three moduli are a polycrystal's, as Hill's means of Reuss's and Voigt's bounds, and they give the sound speeds and the Debye temperature. The hydrostatic bulk modulus is a single crystal's, in the limit of zero pressure. The minimum conductivity is Cahill's estimate of what vibrations alone would carry in the same solid fully disordered, at high temperature, and isn't the crystal's.", "An elastically stable crystal can still have unstable vibrations.", "The remaining notes are on the crystal's structure and ground state.", "r²SCAN puts Cu's and Ag's filled d levels too high, so such a compound's gap is typically 0.8 to 1.5 eV too narrow, and can close."], "caution": "Some of these results are doubtful; see the notes after them.", "structure": {"cell": {"a": 5.415, "b": 5.722, "c": 6.156, "alpha": 114.01, "beta": 109.6, "gamma": 96.21}, "sites": [["Ag", "1a", 0, 0, 0], ["Y", "1e", 0.5, 0.5, 0], ["Mo", "2i", 0.2521, 0.7243, 0.5357], ["O", "2i", 0.1186, 0.5081, 0.7017], ["O", "2i", 0.2246, 0.037, 0.7264], ["O", "2i", 0.3056, 0.7393, 0.2739], ["O", "2i", 0.4245, 0.2885, 0.2605]], "relaxed_in": "r²SCAN", "starting_structure": "a calculated one from the Alexandria database"}, "values": {"bulk_modulus_GPa": 73.0, "shear_modulus_GPa": 34.3, "young_modulus_GPa": 88.9, "poisson_ratio": 0.3, "elastically_stable": true, "elastic_constants_GPa": {"C11": 119, "C12": 43.3, "C13": 84.5, "C22": 110, "C23": 48.1, "C33": 210, "C44": 31.9, "C55": 41.0, "C66": 40.9, "C14": 0.9, "C15": 7.8, "C16": 38.1, "C24": 8.2, "C25": 1.3, "C26": 18.0, "C34": -8.8, "C35": -3.4, "C36": 6.8, "C45": -10.8, "C46": 10.5, "C56": 1.9}, "density_g_per_cm3": 5.45, "hydrostatic_bulk_modulus_GPa": 58.1, "bulk_modulus_bounds_GPa": [58.1, 87.9], "shear_modulus_bounds_GPa": [28.2, 40.3], "universal_anisotropy_index": 2.7, "bulk_over_shear_modulus": 2.13, "young_moduli_along_x_y_z_GPa": [51.5, 88.5, 128], "linear_compressibilities_along_x_y_z_per_TPa": [10.5, 7.33, -0.68], "longitudinal_sound_speed_km_per_s": 4.67, "transverse_sound_speed_km_per_s": 2.51, "mean_sound_speed_km_per_s": 2.8, "debye_temperature_K": 353, "minimum_lattice_thermal_conductivity_W_per_m_K": 0.97}, "ground_state": {"method": "r²SCAN", "program": "dft", "energy_above_hull_meV_per_atom": 37, "magnetic_order": "none"}, "notes_on_the_results": {"notes": ["The crystal is so anisotropic that its polycrystal's moduli are only a rough guide.", "The remaining notes are on the crystal's structure and ground state.", "The crystal lies 37 meV per atom above another structure of this formula, one built by analogy with a form of YAgW₂O₈, in space group C2/m."]}, "run_times": {"this_property": ["r²SCAN relaxation in a fixed cell for the elastic constants, 13 runs (12 atoms, 150 k-points): from 10 s (2 steps) to 31 s (6 steps) on 16 vCPUs (Intel Xeon), summing to 5.2 min."]}}